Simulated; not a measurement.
{"step": "MoCl5* + H* → MoCl4* + HCl*", "face": "Mo(110)", "about": "Part of a network of reactions for the thermal atomic layer deposition of Mo on itself. The slab was cut from the crystal at rev-vdW-DF2's lattice (a = 3.149 Å), and is 6.7 Å thick, with its lowest 50% of atoms held. In rev-vdW-DF2's tests of this slab with Cl, CO and an adatom, a finer k-mesh than the energies' moved an energy of adsorption by up to 0.03 eV (1.5%), a wider cell (where the site was the same) by 0.02 eV (0.8%), and more held layers by 0.02 eV (0.9%), where the percentages are of those energies' mean size. ", "method": "Plane-wave PAW DFT in our DFT code. rev-vdW-DF2 made the structures and vibrations, from starts that learned potentials proposed, and r²SCAN+rVV10, optB88-vdW and RPBE are single points on those structures. optB88-vdW is close kin to rev-vdW-DF2, so their agreement shows little, and RPBE has no dispersion, so it binds large fragments too weakly. A star marks what is adsorbed. Each fragment is alone in its cell on a clean face, where a film that grows is crowded and rough. Energies are electronic, with no zero-point energy unless they say so. The slab is Mo64, with its lowest 32 atoms held, in a cell of 1.12 nm² by 25 Å, with a dipole correction. Its k-mesh is 2×2 shifted for structures and 3×3 for energies, which are extrapolated from a Gaussian smearing of 0.2 eV. Each energy had a search for lower electronic states. rev-vdW-DF2's also tested for a magnet, and the other methods have spin only where it found one. Reactants and products are each at their lowest found, and apart, from runs that aren't among those timed here. For a metal complex that any cycle doses, a whole silane, H2, O2, O3 and N2O, that is only among the forms in which it lands from the gas.", "search": "The learned potential PET-MAD began 36 scans and 80 guesses with the bonds half made, and refined the lowest.", "known_errors": ["Against 9 binding energies of H, O and small molecules on Ru, Rh and Ir, derived from measurements, the mean absolute error was 0.33 eV (29% of the mean size) in rev-vdW-DF2, 0.49 (43%) in r²SCAN+rVV10, 0.33 (29%) in optB88-vdW and 0.29 (25%) in RPBE. In rev-vdW-DF2, all of them were too strong. RPBE's error is mostly that of NH₃ and two alkanes, which it binds too weakly or not at all. In rev-vdW-DF2, 7 differences between them of over 0.2 eV (0.61 on average) were 25% off, and 100% had the right sign. So rev-vdW-DF2 missed our pass mark (0.2 eV and 25%, with differences under 50% off and 85% right in sign). Trends between faces are barely tested. No measured case had a halogen, a precursor or a large ligand, or was on Mo or a compound.", "In all 26 whole reactions that were checked against tabulated enthalpies (of metal halides, carbonyls and RuO₄), all four methods put the way from the gaseous precursor to the film too far uphill, by a mean 1.6 to 1.9 eV a molecule (47% to 57% of the mean size). Their spread doesn't show this error, and how it's shared among the steps is unknown.", "A random 162 steps were searched again on PET-MAD alone, about three times as hard and from another seed. In rev-vdW-DF2 its top was over 0.1 eV lower (about 14% of a typical barrier) in 24, and that much higher in 11. Only 10 of the lower ones were converged saddles that lead to the products, and those were at most 0.5 eV lower.", "As a test of the program alone, VASP made r²SCAN+rVV10 single points on the same structures for 1099 steps of smaller fragments without spin. Its barriers differed from our DFT code's by a mean 0.004 eV (0.6% of their mean size), and by at most 0.03."], "outcome": "Its barrier is unknown, which doesn't show that the step is slow. The search with the potential found no path from these reactants to these products.", "reaction_energy_eV": {"rev-vdW-DF2": 1.13, "r²SCAN+rVV10": 1.36, "optB88-vdW": 1.05, "RPBE": 0.93, "range": "0.43 eV, 38% of their mean size (0.31 eV without RPBE)", "signs": "agree"}, "run_times": ["a search for a fragment's poses with the learned potential PET-MAD (70 atoms): 334 s on 16 vCPUs (AMD EPYC).", "a search for a step's saddles with the learned potential PET-MAD (71 atoms): 818 s on 16 vCPUs (AMD EPYC)."]}